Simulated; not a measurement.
{"formula": "Hf2TiIn3", "space_group": "Cmmm", "property": "relaxed structure and formation energy", "method": {"name": "r²SCAN", "program": "dft", "known_error": "On alloys and other crystals with few anions or none in our tests, it missed measured formation enthalpies by 0.05 eV per atom and volumes by 1.5% on average. Its competing phases and elements may have used any of our builds. Put on one zero, their energies agreed within 0.13 meV per atom in nine of ten, but about one magnetic run in fifty ended in another state."}, "notes": ["A learned potential took the relaxation's first steps, and DFT finished it. No distortion of lower symmetry was looked for, except any that an order of spins or orbitals brings, so the crystal may be unstable against one.", "The values with spin–orbit coupling rest on a further run, with no atom moved and the spins started along c. All the others leave it out.", "The hull is built from a list of measured and predicted phases of these elements, in the same method. Most of those were relaxed by a learned potential and then loosely by DFT, which in a few left the potential's cell as it was.", "In our tests the cohesive energies of 22 transition metals missed by 0.4 eV per atom on average, and a compound carries its elements' errors in proportion.", "The states at the Fermi level are averaged over about 0.1 eV.", "A label such as In1 counts that element's sites, in the structure's order.", "The formation energy is relative to hcp Hf, ω-Ti (lower in r²SCAN than its usual form) and tetragonal In.", "Our list of phases has no other structure of this formula, so none was compared.", "r²SCAN can give a metal moments that are too large, or that the real one lacks, and can choose the wrong order."], "values": {"formation_energy_eV_per_atom": -0.262, "energy_above_hull_meV_per_atom": 0, "cohesive_energy_eV_per_atom": 4.36, "band_gap_eV": 0.0, "states_at_fermi_level_per_eV_per_atom": 0.51, "unenhanced_sommerfeld_coefficient_mJ_per_K2_per_mol_of_atoms": 1.21, "density_g_per_cm3": 10.03, "volume_Å3_per_atom": 20.67, "magnetic_order": "antiferromagnetic", "kind_of_order_is_decided_in_this_method": true, "net_moment_μB_per_formula_unit": 0.0, "formation_energy_with_spin_orbit_eV_per_atom": -0.266, "band_gap_with_spin_orbit_eV": 0.0, "states_at_fermi_level_with_spin_orbit_per_eV_per_atom": 0.52, "dimensions_of_bonding": 3, "is_polar": false, "nearest_neighbours_Å": {"Hf–Ti": 3.04, "In–In": 3.04}, "neighbours": {"Hf": "2 Ti at 3.04 Å, 8 In (2 at 3.07, 4 at 3.09 and 2 at 3.13 Å) and 2 Hf at 3.10 Å [cuboctahedron]", "Ti": "4 Hf at 3.04 Å and 8 In (4 at 3.07 and 4 at 3.09 Å) [cuboctahedron]", "In1": "4 In at 3.04 Å, 4 Hf at 3.07 Å and 4 Ti at 3.09 Å [cuboctahedron]", "In2": "4 In (2 at 3.04 and 2 at 3.10 Å), 2 Ti at 3.07 Å and 6 Hf (4 at 3.09 and 2 at 3.13 Å) [cuboctahedron]"}, "lowest_mixture_of_other_formulas": [{"formula": "HfIn", "space_group": "P4/mmm", "share_of_atoms": 0.667, "formation_energy_eV_per_atom": -0.257, "structure_is_by_analogy": true}, {"formula": "TiIn", "space_group": "P4/mmm", "share_of_atoms": 0.333, "formation_energy_eV_per_atom": -0.263, "structure_is_from": "the Materials Project"}], "energy_above_that_mixture_meV_per_atom": -3}, "structure": {"cell": {"a": 4.329, "b": 12.967, "c": 4.419}, "sites": [["Hf", "4i", 0, 0.3356, 0], ["Ti", "2a", 0, 0, 0], ["In", "2c", 0.5, 0, 0.5], ["In", "4j", 0, 0.1644, 0.5]], "relaxed_in": "r²SCAN", "before_relaxation": {"source": "a calculated one from the Alexandria database", "space_group": "Cmmm", "cell": {"a": 4.354, "b": 12.985, "c": 4.426}, "sites": [["Hf", "4i", 0, 0.3361, 0], ["Ti", "2a", 0, 0, 0], ["In", "2c", 0.5, 0, 0.5], ["In", "4j", 0, 0.1643, 0.5]]}}, "notes_on_the_results": {"notes": ["The relaxed crystal is itself among the listed phases, one from Alexandria."]}, "run_times": {"relaxation_and_ground_state": ["The learned potential PET-MAD, first guess at the structure, which DFT may not use (6 atoms): 15 s on 4 vCPUs (AMD EPYC).", "r²SCAN single point, 11 runs: from 8 s (6 atoms, 324 k-points, light settings) to 27 s (12 atoms, 162 k-points, spin-polarised, light settings) on 4 vCPUs (AMD EPYC), summing to 2.9 min.", "r²SCAN single point, 7 runs (spin-polarised): from 13 s (12 atoms, 189 k-points, light settings) to 18 s (12 atoms, 400 k-points) on 16 vCPUs (AMD EPYC), summing to 1.9 min.", "r²SCAN relaxation, 2 runs (6 atoms, 288 k-points): 16 s (4 steps) and 19 s (5 steps) on 4 vCPUs (AMD EPYC).", "r²SCAN relaxation, 4 runs: from 17 s (6 atoms, 756 k-points, 5 steps) to 29 s (12 atoms, 400 k-points, spin-polarised, 4 steps) on 16 vCPUs (AMD EPYC), summing to 89 s.", "r²SCAN single point with band energies (12 atoms, 400 k-points, bands at 168 k-points, spin-polarised): 45 s on 16 vCPUs (AMD EPYC).", "r²SCAN single point with density of states (12 atoms, 96 k-points, 768-point k-mesh for the density of states, spin-polarised): 21 s on 16 vCPUs (AMD EPYC).", "r²SCAN+SOC single point with density of states (12 atoms, 96 k-points, 768-point k-mesh for the density of states): 83 s on 16 vCPUs (AMD EPYC).", "Together these used 1.8 vCPU-hours."]}}